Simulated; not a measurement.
{"formula": "Zr2Ir2BiSb", "space_group": "Pm", "property": "relaxed structure and formation energy", "method": {"name": "r²SCAN", "program": "dft", "known_error": "On compounds other than oxides and halides in our tests, it missed measured formation enthalpies by 0.06 eV per atom and volumes by 1.6% on average. Its competing phases and elements may have used any of our builds. Put on one zero, their energies agreed within 0.13 meV per atom in nine of ten, but about one magnetic run in fifty ended in another state."}, "notes": ["A learned potential took the relaxation's first steps, and DFT finished it. No distortion of lower symmetry was looked for, except any that an order of spins or orbitals brings, so the crystal may be unstable against one.", "The values with spin–orbit coupling rest on a further run, with no atom moved. All the others leave it out. In our tests on four compounds of Pb, formation energies lay 0.12 eV per atom below measured enthalpies on average without the coupling, and 0.03 below with it.", "The hull is built from a list of measured and predicted phases of these elements, in the same method. Most of those were relaxed by a learned potential and then loosely by DFT, which in a few left the potential's cell as it was.", "In our tests the cohesive energies of 22 transition metals missed by 0.4 eV per atom on average, and a compound carries its elements' errors in proportion.", "Without spin–orbit coupling, which lowers free atoms of Tl, Pb, Bi and Po, the cohesive energy is too high.", "A label such as Zr1 counts that element's sites, in the structure's order.", "Our list of phases has no other structure of this formula, so none was compared.", "With spin–orbit coupling a gap in r²SCAN is usually too narrow, so it needn't be nearer the real one than the gap without."], "caution": "Some of these results are doubtful; see the notes after them.", "structure": {"cell": {"a": 11.061, "b": 4.513, "c": 11.07, "beta": 109.48}, "sites": [["Zr", "1a", 0, 0, 0], ["Zr", "1a", 0.2472, 0, 0.7512], ["Zr", "1a", 0.497, 0, 0.5024], ["Zr", "1a", 0.7495, 0, 0.2562], ["Zr", "1b", 0.1233, 0.5, 0.3802], ["Zr", "1b", 0.3745, 0.5, 0.1274], ["Zr", "1b", 0.6215, 0.5, 0.8755], ["Zr", "1b", 0.8744, 0.5, 0.6274], ["Ir", "1a", 0.0022, 0, 0.7517], ["Ir", "1a", 0.2463, 0, 0.5057], ["Ir", "1a", 0.5036, 0, 0.2573], ["Ir", "1a", 0.7481, 0, 0.0019], ["Ir", "1b", 0.1249, 0.5, 0.1222], ["Ir", "1b", 0.3694, 0.5, 0.8732], ["Ir", "1b", 0.6179, 0.5, 0.623], ["Ir", "1b", 0.8745, 0.5, 0.3838], ["Bi", "1a", 0.2486, 0, 0.2531], ["Bi", "1a", 0.4981, 0, 0.0027], ["Bi", "1a", 0.7482, 0, 0.7512], ["Bi", "1b", 0.8744, 0.5, 0.1286], ["Sb", "1a", 0.9984, 0, 0.5034], ["Sb", "1b", 0.1238, 0.5, 0.8761], ["Sb", "1b", 0.3721, 0.5, 0.627], ["Sb", "1b", 0.6237, 0.5, 0.3787]], "relaxed_in": "r²SCAN", "before_relaxation": {"source": "a calculated one from the Open Quantum Materials Database", "space_group": "Pm", "cell": {"a": 11.126, "b": 4.539, "c": 11.136, "beta": 109.48}, "sites": [["Zr", "1a", 0, 0, 0], ["Zr", "1a", 0.2471, 0, 0.7511], ["Zr", "1a", 0.4972, 0, 0.5026], ["Zr", "1a", 0.7494, 0, 0.2566], ["Zr", "1b", 0.1234, 0.5, 0.381], ["Zr", "1b", 0.3741, 0.5, 0.1275], ["Zr", "1b", 0.6212, 0.5, 0.8752], ["Zr", "1b", 0.8749, 0.5, 0.6273], ["Ir", "1a", 0.0024, 0, 0.7516], ["Ir", "1a", 0.2467, 0, 0.5062], ["Ir", "1a", 0.5036, 0, 0.2575], ["Ir", "1a", 0.7478, 0, 0.002], ["Ir", "1b", 0.1246, 0.5, 0.1223], ["Ir", "1b", 0.369, 0.5, 0.8732], ["Ir", "1b", 0.6181, 0.5, 0.6228], ["Ir", "1b", 0.8746, 0.5, 0.384], ["Bi", "1a", 0.2485, 0, 0.2534], ["Bi", "1a", 0.4978, 0, 0.0028], ["Bi", "1a", 0.7486, 0, 0.7514], ["Bi", "1b", 0.8743, 0.5, 0.129], ["Sb", "1a", 0.9985, 0, 0.5033], ["Sb", "1b", 0.1236, 0.5, 0.8763], ["Sb", "1b", 0.3724, 0.5, 0.6271], ["Sb", "1b", 0.6237, 0.5, 0.3785]]}}, "values": {"formation_energy_eV_per_atom": -0.947, "energy_above_hull_meV_per_atom": 1, "cohesive_energy_eV_per_atom": 6.02, "band_gap_eV": 1.22, "gap_is_direct": true, "least_direct_gap_eV": 1.22, "density_g_per_cm3": 11.44, "volume_Å3_per_atom": 21.71, "magnetic_order": "none", "formation_energy_with_spin_orbit_eV_per_atom": -0.909, "band_gap_with_spin_orbit_eV": 1.07, "least_direct_gap_with_spin_orbit_eV": 1.07, "dimensions_of_bonding": 3, "is_polar": true, "nearest_neighbours_Å": {"Zr–Ir": 2.7, "Ir–Sb": 2.72, "Ir–Bi": 2.77}, "neighbours": {"Zr1 and Zr6": "4 Ir at 2.74 to 2.80 Å, 2 Sb at 3.18 to 3.21 Å and 4 Bi at 3.18 to 3.22 Å", "Zr2": "4 Ir (2 at 2.71 and 2 at 2.74 Å), 5 Sb (1 at 3.17, 2 at 3.18 and 2 at 3.19 Å) and 1 Bi at 3.21 Å", "Zr3 and Zr8": "4 Ir at 2.70 to 2.82 Å, 2 Bi at 3.18 to 3.19 Å and 4 Sb at 3.18 to 3.20 Å", "Zr4 and Zr5": "4 Ir at 2.72 to 2.86 Å, 3 Sb at 3.17 to 3.18 Å and 3 Bi at 3.20 to 3.22 Å", "Zr7": "4 Ir at 2.78 Å, 1 Sb at 3.18 Å and 5 Bi (4 at 3.20 and 1 at 3.23 Å)", "Ir1, Ir2 and Ir8": "4 Zr at 2.70 to 2.79 Å, 3 Sb at 2.73 to 2.76 Å and 1 Bi at 2.81 to 2.82 Å", "Ir3, Ir6 and Ir7": "4 Zr at 2.72 to 2.82 Å, 2 Sb at 2.73 to 2.74 Å and 2 Bi at 2.79 to 2.81 Å", "Ir4": "4 Bi (1 at 2.77 and 3 at 2.78 Å) and 4 Zr (2 at 2.78, 1 at 2.79 and 1 at 2.81 Å)", "Ir5": "1 Sb at 2.72 Å, 4 Zr (1 at 2.74, 2 at 2.75 and 1 at 2.86 Å) and 3 Bi (2 at 2.78 and 1 at 2.80 Å)", "Bi1, Bi2, Bi3 and Bi4": "4 Ir at 2.77 to 2.82 Å and 6 Zr at 3.18 to 3.23 Å", "Sb1, Sb2, Sb3 and Sb4": "4 Ir at 2.72 to 2.76 Å and 6 Zr at 3.17 to 3.21 Å"}, "lowest_mixture_of_other_formulas": [{"formula": "ZrIrBi", "space_group": "F-43m", "share_of_atoms": 0.5, "formation_energy_eV_per_atom": -0.788, "structure_is_by_analogy": true}, {"formula": "ZrIrSb", "space_group": "F-43m", "share_of_atoms": 0.5, "formation_energy_eV_per_atom": -1.108, "structure_is_by_analogy": true}], "energy_above_that_mixture_meV_per_atom": 1}, "notes_on_the_results": {"notes": ["The formation energy is relative to ω-Zr (lower in r²SCAN than its usual form), fcc Ir, rhombohedral Bi and rhombohedral Sb.", "No moments survive from a start with parallel spins.", "The band gap is direct, at Γ.", "Its band edges weren't searched for again with spin–orbit coupling, so its gap with that may be too wide.", "Spin–orbit coupling narrows the gap in r²SCAN little, if at all. In our tests on such compounds of Pb, Bi or Po, that gap was typically 20 to 30% narrower than HSE06's, which may itself be too wide."]}, "run_times": {"relaxation_and_ground_state": ["The learned potential PET-MAD, first guess at the structure, which DFT may not use (24 atoms): 15 s on 4 vCPUs (Intel Xeon).", "r²SCAN single point, 2 runs (24 atoms, 16 k-points): 23 s and 59 s (spin-polarised) on 4 vCPUs (AMD EPYC).", "r²SCAN single point (24 atoms, 72 k-points): 23 s on 16 vCPUs (AMD EPYC).", "r²SCAN relaxation (24 atoms, 16 k-points, 5 steps): 18 s on 16 vCPUs (AMD EPYC).", "r²SCAN single point with band energies (24 atoms, 16 k-points, bands at 60 k-points): 30 s on 16 vCPUs (AMD EPYC).", "r²SCAN single point with band energies (24 atoms, 16 k-points, bands at 5 k-points): 42 s on 4 vCPUs (AMD EPYC).", "r²SCAN+SOC single point with band energies (24 atoms, 16 k-points, bands at 12 k-points): 58 s on 16 vCPUs (AMD EPYC).", "Together these used 44 vCPU-minutes."]}}